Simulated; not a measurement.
{"formula": "Ni4Cu", "space_group": "I4/m", "property": "relaxed structure and formation energy", "method": {"name": "r²SCAN", "program": "dft", "known_error": "On magnetic metals in our tests, it missed measured formation enthalpies by 0.08 eV per atom and volumes by 2% on average. Its competing phases and elements may have used any of our builds. Put on one zero, their energies agreed within 0.13 meV per atom in nine of ten, but about one magnetic run in fifty ended in another state."}, "notes": ["A learned potential took the relaxation's first steps, and DFT finished it. No distortion of lower symmetry was looked for, except any that an order of spins or orbitals brings, so the crystal may be unstable against one.", "The hull is built from a list of measured and predicted phases of these elements, in the same method. Most of those were relaxed by a learned potential and then loosely by DFT, which in a few left the potential's cell as it was.", "In our tests the cohesive energies of 22 transition metals missed by 0.4 eV per atom on average, and a compound carries its elements' errors in proportion.", "The states at the Fermi level are averaged over about 0.1 eV.", "The formation energy is relative to ferromagnetic fcc Ni and fcc Cu.", "r²SCAN can give a metal moments that are too large, or that the real one lacks, and can choose the wrong order."], "values": {"formation_energy_eV_per_atom": 0.035, "energy_above_hull_meV_per_atom": 35, "cohesive_energy_eV_per_atom": 4.47, "band_gap_eV": 0.0, "states_at_fermi_level_per_eV_per_atom": 0.94, "unenhanced_sommerfeld_coefficient_mJ_per_K2_per_mol_of_atoms": 2.22, "density_g_per_cm3": 9.28, "volume_Å3_per_atom": 10.68, "magnetic_order": "ferromagnetic", "kind_of_order_is_decided_in_this_method": true, "net_moment_μB_per_formula_unit": 2.61, "dimensions_of_bonding": 3, "is_polar": false, "nearest_neighbours_Å": {"Ni–Ni": 2.45, "Ni–Cu": 2.47}, "neighbours": {"Ni": "9 Ni (1 at 2.45, 4 at 2.46 and 4 at 2.48 Å) and 3 Cu (1 at 2.47 and 2 at 2.48 Å) [cuboctahedron]", "Cu": "12 Ni (4 at 2.47 and 8 at 2.48 Å) [cuboctahedron]"}, "shortest_distances_of_other_pairs_Å": {"Cu–Cu": 3.5}, "lowest_mixture_of_other_formulas": [{"formula": "Ni", "share_of_atoms": 0.8}, {"formula": "Cu", "share_of_atoms": 0.2}], "energy_above_that_mixture_meV_per_atom": 35}, "structure": {"cell": {"a": 5.523, "c": 3.501}, "sites": [["Ni", "8h", 0.1978, 0.4005, 0], ["Cu", "2a", 0, 0, 0]], "relaxed_in": "r²SCAN", "before_relaxation": {"source": "a calculated one from the Alexandria database", "space_group": "I4/m", "cell": {"a": 5.584, "c": 3.543}, "sites": [["Ni", "8h", 0.1979, 0.4, 0], ["Cu", "2a", 0, 0, 0]]}}, "notes_on_the_results": {"notes": ["Another structure of this formula, one from Alexandria in space group Immm, lies 1 meV per atom below the crystal, which counts as a tie, and has nearly the same volume."]}, "run_times": {"relaxation_and_ground_state": ["The learned potential PET-OMat, first guess at the structure, which DFT may not use (5 atoms): 9 s on 4 vCPUs (Intel Xeon).", "r²SCAN single point, 7 runs: from 7 s (5 atoms, 160 k-points, spin-polarised) to 28 s (5 atoms, 2,048 k-points, spin-polarised) on 4 vCPUs (AMD EPYC), summing to 1.8 min.", "r²SCAN single point, 6 runs (spin-polarised): from 13 s (10 atoms, 432 k-points, light settings) to 42 s (10 atoms, 960 k-points) on 16 vCPUs (AMD EPYC), summing to 2.4 min.", "r²SCAN relaxation, 2 runs (spin-polarised): 11 s (5 atoms, 768 k-points, 5 steps) and 45 s (10 atoms, 384 k-points, 6 steps) on 16 vCPUs (AMD EPYC).", "r²SCAN single point (5 atoms, 864 k-points, spin-polarised, light settings): 2.2 min on 4 vCPUs (AMD EPYC).", "r²SCAN single point with band energies (5 atoms, 2,048 k-points, bands at 537 k-points, spin-polarised): 15 s on 16 vCPUs (AMD EPYC).", "Together these used 75 vCPU-minutes."]}}